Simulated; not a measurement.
{"what": "Modifying a surface, as before an etch: added O, on bare Rh(100)", "coverage": "12 O atoms in the cell, which is 10.5 per nm², or 3/4 for each (1×1) cell of the unreconstructed face", "series": "The coverage changes, through 1, 4, 8, 12, 16, 24 and 32 in the cell.", "method": "Plane-wave PAW DFT in our DFT code, with a smooth cutoff centred on 570 eV, a Γ-centred 3×3 mesh, a dipole correction, and Gaussian smearing of 0.2 eV, extrapolated to zero. Slabs and gases were relaxed in r²SCAN+rVV10. RPBE and rev-vdW-DF2 are single points on the r²SCAN+rVV10 structures and lattice, and of those only rev-vdW-DF2 has dispersion. The cell keeps the untreated lattice, so a modified layer can be strained. Energies have no zero-point, thermal or spin–orbit terms, and none is a barrier. Each slab's energy had a search for lower electronic states, spin-polarised ones included. Each gas is the lowest of a few shapes, in each functional's own lowest spin, which needn't be the measured ground state.", "starting_surface": "Rh₈₀, over 114.8 Å². The slab was cut from the bulk crystal, with 5 atomic layers. The lowest 2 are held at the bulk's places.", "search": "Basin hopping with short anneals, on the learned potentials PET-MAD-XS and PET-MAD-S (1.6), which have no spin, tried 20,260 structures, with the added atoms on the surface, in its bonds and beneath it. From the lowest, 200 more were tried on another learned potential. The lowest structures on like materials, at a lower coverage (repeated at other sites), at a neighbouring coverage (after a further search) and with other added elements were also tried here, first on a learned potential. The surface's own atoms could move, but none was added or lost. A structure didn't count if a molecule had come off, if two like added atoms had bonded, if one lay among the held atoms, or if it stood over 6 Å above the starting top. DFT calculated 20 of them and relaxed 5, with PET-MAD-S choosing the optimiser's steps. DFT ranked them without spin, apart from the few that had a search for lower states, and then tried 16 of the others again with spin. The lowest in this cell needn't be the real surface's form, nor one that it can reach.", "known_errors": "This kind's check against measurements passed for structures, and missed for energies and levels. In r²SCAN+rVV10, 25 bond lengths of adatoms on metals, Si and Ge were off by a mean 1.3% (0.03 Å), and the commonest site was right in all 30 layers, though for I on Ni(100) the lowest structure was a rebuilt one, and not the measured overlayer. It overbound H, O, Cl and I on metals by a mean 12% of the bond to the free atom (0.41 eV in 14 cases, against a mark of 8%), and by 28% in the four with a halogen. On those 14, rev-vdW-DF2 erred by 12% and RPBE by 5%. They take the lowest calculated coverage, which can be below the measured one. In r²SCAN+rVV10, eight changes of a work function, ionisation energy or electron affinity were off by a mean 38% (0.51 eV, against a mark of 25%), and 11 of 12 measured signs were right. The largest error was 87% (2.6 eV), for O on diamond, where the search found a rebuilt layer that the real surface needn't have. Against nine measured enthalpies of reactions among main-group gases, the bare electronic energies were off by a mean 2% (0.16 eV) in r²SCAN+rVV10, 8% in RPBE, 5% in rev-vdW-DF2 and 2% in HSE06. Against four of tungsten's fluorides, which also lack spin–orbit coupling, r²SCAN+rVV10 overbound by a mean 7% (0.9 eV). Removal energies haven't been checked against measurements, and aren't etch rates. They can jump by several eV between coverages, with how well the hole heals. Of about 1,600 whose remaining atoms another calculation also reached, a fifth were over 10% lower with the rest in its lowest known form. RPBE's removal energies can be far below the others'. In one test each on Si, TiN and HfO₂, relaxing the slabs in RPBE at its own volume raised them by 1, 5 and 19% (up to 0.65 eV), which closed under a fifth of that difference. A second search, twice as hard and from another seed, ended over 0.05 eV a cell above or below the first in 3 of 78 plain overlayers, and in 33 of 76 rebuilt layers. Those 33 differed by a median 3% of the mean reaction energy (0.04 eV), and four by over 10%. On the same structures and one k-point, VASP differed from our DFT code by a mean 0.7% in both 173 reaction energies (0.01 eV) and 100 removal energies (0.03 eV). Lower structures can still have been missed. A rebuilt layer's shift of levels depends on the structure that its search ended in, which all the methods share. In 76 such layers a second search moved it by a mean 22% (0.24 eV) in r²SCAN+rVV10, and by up to 2 eV, with a change of sign. It moved 78 plain overlayers' shifts by a mean 4%, and seven of those by 0.05 to 0.5 eV.", "doubts": ["Some of these results are doubtful; see the notes after them."], "lowest_structure_in_r²SCAN+rVV10": "Back bonds broken in the cell: 16. Added atoms that lie beneath a neighbour: 0. Atoms other than H, N, O, S and halogens that lie over 1.2 Å from the starting places that they best match: 8 Rh (up to 1.4 Å). With so many moved, another matching of the atoms could give far fewer broken and new bonds. New bonds among the surface's own atoms: 8 Rh–Rh.", "reaction_energies_eV (negative is downhill)": [{"reaction": "1/2 O₂(g) → O(surface)", "mean_from_the_starting_surface": {"r²SCAN+rVV10": -1.95, "RPBE": -1.33, "rev-vdW-DF2": -1.82}, "methods_on_its_sign": "they agree", "mean_from_8_to_12_in_the_cell": {"r²SCAN+rVV10": -1.53, "RPBE": -0.82, "rev-vdW-DF2": -1.35}}, {"reaction": "O(g) → O(surface)", "mean_from_the_starting_surface": {"r²SCAN+rVV10": -4.78, "RPBE": -4.23, "rev-vdW-DF2": -4.9}, "methods_on_its_sign": "they agree"}, {"reaction": "H₂O(g) → O(surface) + H₂(g)", "mean_from_the_starting_surface": {"r²SCAN+rVV10": 0.54, "RPBE": 1.03, "rev-vdW-DF2": 0.6}, "methods_on_its_sign": "they agree"}], "taking_off_an_atom": {"about": "The energy to take one atom of the surface into the gas, alone or with ligands from within 5 Å. PET-MAD-S ranked up to 12 unlike atoms that have enough within that reach, mostly with only their own and the nearest others, and DFT relaxed what the easiest of those left behind. That had no further search, so each value is an upper bound on its reaction's energy in this cell. A lone atom was taken from a modified site. Bonds and moves are net changes, since a like atom can drop into the hole. Only these products were tried.", "from_this_surface": [{"leaves_as": "Rh(g)", "its_unpaired_electrons_in_r²SCAN+rVV10": 3, "energy_eV": {"r²SCAN+rVV10": 7.43, "RPBE": 6.04, "rev-vdW-DF2": 7.47}, "methods_on_the_sign": "they agree", "bonds_cut": {"Rh–Rh": 6, "Rh–O": 2}, "atoms_tried": 3, "largest_move_of_the_rest_Å": 0.15, "doubts": ["Some of these results are doubtful; see the notes after them."], "notes_on_the_results": {"doubts": ["It's magnetic in r²SCAN+rVV10 (6.7 μB over all atoms) but hardly or not at all in RPBE, so that may be r²SCAN's known excess of magnetism."]}}, {"leaves_as": "RhO₂(g)", "its_unpaired_electrons_in_r²SCAN+rVV10": 1, "energy_eV": {"r²SCAN+rVV10": 6.47, "RPBE": 3.85, "rev-vdW-DF2": 5.64}, "methods_on_the_sign": "they agree", "bonds_cut": {"Rh–Rh": 6, "Rh–O": 4}, "net_bonds_gained_by_the_rest": {"Rh–Rh": -4}, "its_ligands": "It had 2 of its 2 ligands already.", "atoms_tried": 3, "largest_move_of_the_rest_Å": 0.7, "doubts": ["Some of these results are doubtful; see the notes after them."], "notes_on_the_results": {"doubts": ["It's magnetic in r²SCAN+rVV10 (6.8 μB over all atoms) but hardly or not at all in RPBE, so that may be r²SCAN's known excess of magnetism."]}}], "from_the_starting_surface": [{"leaves_as": "Rh(g)", "its_unpaired_electrons_in_r²SCAN+rVV10": 3, "energy_eV": {"r²SCAN+rVV10": 6.48, "RPBE": 5.55, "rev-vdW-DF2": 6.83}, "methods_on_the_sign": "they agree", "bonds_cut": {"Rh–Rh": 8}, "atoms_tried": 1, "largest_move_of_the_rest_Å": 0.04, "doubts": ["Some of these results are doubtful; see the notes after them."], "notes_on_the_results": {"doubts": ["In r²SCAN+rVV10 the program warned of: unconfirmed nonmagnetic state."]}}]}, "the_modified_layer": {"about": "All in r²SCAN+rVV10, as means over each group. For the surface's own atoms, two numbers are the values before and after the modification. Bonds are judged by distance. A back bond joins two of the starting surface's atoms, other than H and terminal groups, and counts as broken once it's 25% longer or another atom has gone into it. ICOHP (more negative for a stronger covalent bond, and not a bond energy) and the bond order ICOBI come from our DFT code's own, still provisional projection, and compare only between bonds of the same elements. Bader's charges are left out where their basins are in doubt. Löwdin's depend on the projection, and show only trends.", "added_atoms": [{"atoms": "12 O, bonded to 3 Rh", "height_over_those_Å": 0.98, "Bader_charge_e": -0.76, "Löwdin_charge_e": -0.6, "O–Rh": {"length_Å": 1.981, "range_Å": [1.94, 2.03], "ICOHP_eV": -3.26, "ICOBI": 0.45}}], "lowest_and_highest_added_atom_over_the_starting_top_Å": [1.17, 1.37], "mean_distance_to_the_nearest_like_added_atom_Å": {"O": 2.69}, "the_surface's_atoms": [{"atoms": "12 Rh, bonded to 2 O of the added atoms", "rise_Å": 0.19, "Bader_charge_e": [-0.04, 0.49], "change_of_Löwdin_charge_e": 0.44, "back_bonds_an_atom": {"before": 8.0, "kept": 7.3, "broken": 0.7, "new": {"Rh": 1.0}}, "kept_back_bonds": {"to": "Rh", "length_Å": [2.653, 2.772], "ICOHP_eV": [-1.34, -0.99], "ICOBI": [0.269, 0.214]}}, {"atoms": "4 Rh, bonded to 3 O of the added atoms", "rise_Å": 0.38, "Bader_charge_e": [-0.04, 0.82], "change_of_Löwdin_charge_e": 0.71, "back_bonds_an_atom": {"before": 8.0, "kept": 6.0, "broken": 2.0, "new": {"Rh": 1.0}}, "kept_back_bonds": {"to": "Rh", "length_Å": [2.66, 2.774], "ICOHP_eV": [-1.37, -0.95], "ICOBI": [0.272, 0.213]}}], "broken_back_bonds_in_the_cell": 16}, "levels_eV": {"work_function_before_and_after": {"r²SCAN+rVV10": [5.2, 6.25], "RPBE": [4.92, 5.85], "rev-vdW-DF2": [5.38, 6.28]}, "its_change": {"r²SCAN+rVV10": 1.05, "RPBE": 0.93, "rev-vdW-DF2": 0.91}}, "other_structures": {"others_that_r²SCAN+rVV10_relaxed_to_within_0.01_to_0.2_eV_a_cell": 1, "some_with_other_sites_or_bonds (which needn't be the next lowest)": [{"r²SCAN+rVV10_energy_above_this_one_eV_a_cell": 2.46, "added_atoms": "8 O bonded to 3 Rh; 4 O bonded to 2 Rh. Broken bonds of the surface's own: 0."}]}, "structure": {"about": "Relaxed in r²SCAN+rVV10, in Cartesian Å, and without its 32 deepest atoms.", "cell": [[10.714, 0.0, 0.0], [0.0, 10.714, 0.0], [0.0, 0.0, 27.0]], "added": ["O 2.68 2.15 10.88", "O 2.68 7.51 10.88", "O 8.04 7.51 10.88", "O 8.04 2.15 10.88", "O 6.67 10.40 10.68", "O 1.31 5.04 10.68", "O 1.31 10.40 10.68", "O 6.67 5.04 10.68", "O 9.40 5.04 10.68", "O 4.05 10.40 10.68", "O 9.40 10.40 10.68", "O 4.05 5.04 10.68"], "others": ["Rh 8.04 9.23 9.89", "Rh 2.68 9.23 9.89", "Rh 8.04 3.88 9.89", "Rh 2.68 3.88 9.89", "Rh 5.36 9.22 9.87", "Rh 0.00 9.22 9.87", "Rh 5.36 3.87 9.87", "Rh 0.00 3.87 9.87", "Rh 6.68 6.78 9.62", "Rh 9.40 6.78 9.62", "Rh 1.32 6.78 9.62", "Rh 4.04 6.78 9.62", "Rh 6.68 1.42 9.62", "Rh 9.40 1.42 9.62", "Rh 1.32 1.42 9.62", "Rh 4.04 1.42 9.62", "Rh 5.36 5.36 7.75", "Rh 0.00 5.36 7.75", "Rh 5.36 0.00 7.75", "Rh 0.00 0.00 7.75", "Rh 8.04 5.37 7.67", "Rh 2.68 5.37 7.67", "Rh 8.04 0.01 7.67", "Rh 2.68 0.01 7.67", "Rh 5.36 8.02 7.65", "Rh 0.00 8.02 7.65", "Rh 5.36 2.67 7.65", "Rh 0.00 2.67 7.65", "Rh 8.04 8.05 7.61", "Rh 2.68 8.05 7.61", "Rh 8.04 2.69 7.61", "Rh 2.68 2.69 7.61", "Rh 4.02 6.69 5.78", "Rh 6.69 6.69 5.78", "Rh 9.38 6.69 5.78", "Rh 1.33 6.69 5.78", "Rh 4.02 1.33 5.78", "Rh 6.69 1.33 5.78", "Rh 9.38 1.33 5.78", "Rh 1.33 1.33 5.78", "Rh 4.01 4.02 5.78", "Rh 6.70 4.02 5.78", "Rh 9.37 4.02 5.78", "Rh 1.35 4.02 5.78", "Rh 4.01 9.38 5.78", "Rh 6.70 9.38 5.78", "Rh 9.37 9.38 5.78", "Rh 1.35 9.38 5.78"]}, "notes_on_the_results": {"doubts": ["Of the starting surface: In r²SCAN+rVV10 the program warned of: unconfirmed nonmagnetic state."]}, "run_times": ["r²SCAN+rVV10 relaxation of the starting surface in our DFT code, with other functionals' single points (80 atoms): 3,024 s on 16 vCPUs (AMD EPYC).", "r²SCAN+rVV10 relaxations of a gas in our DFT code, with other functionals' single points, 6 runs (1 to 3 atoms): 29 to 2,638 s each on 8 vCPUs (AMD EPYC).", "relaxations with the treatment undone, on the learned potential PET-MAD-S (1.6): 14 s on 32 vCPUs (AMD EPYC).", "r²SCAN+rVV10 relaxations of the surfaces that products leave behind, in our DFT code, with other functionals' single points, 2 runs (79 to 91 atoms): 1,570 to 6,311 s each on 32 vCPUs (AMD EPYC).", "basin hopping on the learned potentials PET-MAD-XS and PET-MAD-S (1.6), 3 runs (92 atoms): 1,763 to 2,484 s each on 16 vCPUs (AMD EPYC, Intel Xeon).", "random changes to structures, with no calculation: 8 s on 4 vCPUs (AMD EPYC).", "relaxations with a learned potential, and not DFT, 4 runs (92 atoms): 1 to 23 s each on one shared H100.", "r²SCAN+rVV10 relaxations of a coverage's candidates in our DFT code, with other functionals' single points, 2 runs (92 atoms): 3,859 to 14,048 s each on 32 vCPUs (AMD EPYC, Intel Xeon)."]}